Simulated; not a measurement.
{"step": "CH3N* → CH2N* + H*", "face": "Al₃Ta(110)", "about": "Part of a network of reactions for the thermal atomic layer deposition of Al3Ta on itself. The slab was cut from the crystal at rev-vdW-DF2's lattice (a = 3.846, c = 8.550 Å), and is 8.1 Å thick, with its lowest 57% of atoms held and Al outermost. In rev-vdW-DF2 it had the lowest surface energy of 23 endings of 9 low-index faces that aren't polar, each in its smallest cell, at chemical potentials midway between those of the film's equilibria with its two neighbouring solids. In rev-vdW-DF2's tests of this slab with Cl, CO and an adatom, a finer k-mesh than the energies' moved an energy of adsorption by up to 0.01 eV (0.7%), a wider cell (where the site was the same) by 0.01 eV (0.6%), and more held layers by 0.04 eV (2.3%), where the percentages are of those energies' mean size.", "method": "Plane-wave PAW DFT in our DFT code. rev-vdW-DF2 made the structures and vibrations, from starts that learned potentials proposed, and r²SCAN+rVV10, optB88-vdW and RPBE are single points on those structures. optB88-vdW is close kin to rev-vdW-DF2, so their agreement shows little, and RPBE has no dispersion, so it binds large fragments too weakly. A star marks what is adsorbed. Each fragment is alone in its cell on a clean face, where a film that grows is crowded and rough. Energies are electronic, with no zero-point energy unless they say so. The slab is Al66Ta18, with its lowest 48 atoms held, in a cell of 1.40 nm² by 25 Å, with a dipole correction. Its k-mesh is 2×2 shifted for structures and 3×3 for energies, which are extrapolated from a Gaussian smearing of 0.2 eV. Each energy had a search for lower electronic states. rev-vdW-DF2's also tested for a magnet, and the other methods have spin only where it found one. Wavenumbers are with the slab held still, so by the reduced mass the stretch of a bond to one of its atoms is too low, by up to about half where that atom is much the lighter. Reactants and products are each at their lowest found, and apart, from runs that aren't among those timed here. Atoms count as bonded within 1.22 times the sum of their covalent radii plus 0.1 Å, and hollows of different stacking aren't told apart.", "search": "The learned potential PET-MAD began 18 scans and 40 guesses with the bonds half made, and refined the lowest, which it also tried at 24 other places. Another learned potential climbed from 32 copies of the lowest tops. DFT tried 3 of the lowest paths, and a lower one may exist. Moves between sites and conformers are taken to be faster than the step. One calculator jumped between all these structures, which is the likely cause of any warning on its trajectory's energy.", "known_errors": ["Against 15 barriers of small molecules on Ru, Rh, Ir and NiAl, derived from measurements (three are those of functionals that match molecular beams, one of them RPBE), the mean absolute error was 0.41 eV (46% of the mean size) in rev-vdW-DF2, 0.50 (55%) in r²SCAN+rVV10, 0.35 (39%) in optB88-vdW and 0.16 (18%) in RPBE. On average rev-vdW-DF2 put the 7 from the gas 0.56 eV (77%) too low, the 5 splittings on the surface 0.29 eV (31%) too low and the 3 recombinations 0.28 eV (22%) too high. In rev-vdW-DF2, 29 differences between them of over 0.2 eV (0.87 on average) were 58% off, and 86% had the right sign. So rev-vdW-DF2 missed our pass mark (0.2 eV and 25%, with differences under 50% off and 85% right in sign). RPBE met it. Trends between faces are barely tested. No measured case had a halogen, a precursor or a large ligand, or was on Mo or a silicide.", "A random 162 steps were searched again on PET-MAD alone, about three times as hard and from another seed. In rev-vdW-DF2 its top was over 0.1 eV lower (about 14% of a typical barrier) in 24, and that much higher in 11. Only 10 of the lower ones were converged saddles that lead to the products, and those were at most 0.5 eV lower.", "As a test of the program alone, VASP made r²SCAN+rVV10 single points on the same structures for 1099 steps of smaller fragments without spin. Its barriers differed from our DFT code's by a mean 0.004 eV (0.6% of their mean size), and by at most 0.03."], "outcome": "The top is a saddle that was converged on DFT's forces, with a negative curvature along its mode. DFT relaxations from its two sides gave the structures before and after it. Those could stop at 0.05 eV/Å, so either may be a shelf and no true minimum.", "top_above_the_reactants_eV": {"rev-vdW-DF2": 1.27, "r²SCAN+rVV10": 1.39, "optB88-vdW": 1.3, "RPBE": 1.18, "range": "0.21 eV, 16% of their mean size (0.12 eV without RPBE)"}, "reaction_energy_eV": {"rev-vdW-DF2": 1.03, "r²SCAN+rVV10": 1.1, "optB88-vdW": 1.05, "RPBE": 1.14, "range": "0.11 eV, 10% of their mean size (0.07 eV without RPBE)", "signs": "agree"}, "rates": {"about": "By transition-state theory, at kT/h over the highest in free energy of the top and the two sides, with no tunnelling, diffusion or count of equivalent paths. Where two fragments meet, a constant is per site, and is to be multiplied by both coverages. The adsorbate's atoms vibrate harmonically on a rigid slab, with imaginary modes and those under 50 cm⁻¹ raised to that, which understates the entropy of what is loosely bound.", "°C": [200, 300, 400], "forward": {"rev-vdW-DF2_zero_point_change_to_the_top_eV": -0.21, "rev-vdW-DF2_prefactor_over_the_top_at_300_°C_per_s": "6.8e+12", "log10_rate_constant_per_s": {"rev-vdW-DF2": [1.5, 3.5, 5.0], "r²SCAN+rVV10": [0.2, 2.5, 4.1], "optB88-vdW": [1.2, 3.3, 4.8], "RPBE": [2.2, 4.1, 5.5], "range": [2.0, 1.6, 1.4], "range_without_RPBE": [1.3, 1.0, 0.9]}}, "backward": {"rev-vdW-DF2_zero_point_change_to_the_top_eV": -0.05, "rev-vdW-DF2_prefactor_over_the_top_at_300_°C_per_s": "1.4e+13", "log10_rate_constant_per_s": {"rev-vdW-DF2": [11.1, 11.5, 11.8], "r²SCAN+rVV10": [10.6, 11.1, 11.4], "optB88-vdW": [11.1, 11.5, 11.8], "RPBE": [13.0, 13.1, 13.1], "range": [2.4, 2.0, 1.7], "range_without_RPBE": [0.5, 0.4, 0.4]}}}, "in_rev-vdW-DF2": {"apart": {"CH3N*": "N to 2 Al and 1 Ta", "CH2N*": "C to 1 Ta; N to 2 Al and 1 Ta", "H*": "H to 2 Al"}, "along_the_path": {"before": {"eV_against_the_top_on_the_structures_mesh": -0.74, "parting_C1–H3_Å": 1.12, "bonded": "N to 2 Al"}, "top": {"eV_against_the_top_on_the_structures_mesh": 0.0, "parting_C1–H3_Å": 1.77, "bonded": "H to 2 Al; N to 2 Al"}, "after": {"eV_against_the_top_on_the_structures_mesh": -0.21, "parting_C1–H3_Å": 3.5, "bonded": "H to 2 Al; N to 2 Al"}}, "at_the_top": {"bonds_to_the_slab_Å": {"H3–Al(s)": [2.0, 2.0], "N5–Al(s)": [1.92, 1.92]}, "own_bonds_Å": {"C1–H2": 1.1, "C1–H4": 1.1, "C1–N5": 1.32}, "bader_charge_e": -1.79, "bader_charges_e": {"C1": 0.54, "H2": 0.03, "H3": -0.61, "H4": 0.03, "N5": -1.78}, "work_function_eV": {"clean": 4.01, "with_it": 3.96}, "largest_move_of_a_slab_atom_Å": 0.17, "wavenumbers_cm-1": "738i 183 210 355 381 401 471 767 864 1071 1146 1354 1473 2948 3029", "structure_Å": "C1 0.00 0.00 2.11; H2 -0.93 0.31 2.60; H3 0.00 1.51 1.19; H4 0.93 0.31 2.60; N5 0.00 -1.02 1.26; Al(s) 1.34 2.46 0.06; Al(s) -1.35 2.46 0.06; Al(s) -1.38 -1.71 0.12; Al(s) 1.38 -1.71 0.12"}}, "run_times": ["a search for a fragment's poses with the learned potential PET-MAD (89 atoms): 180 s on 16 vCPUs (Intel Xeon).", "a search for a step's saddles with the learned potential PET-MAD (89 atoms): 566 s on 16 vCPUs (AMD EPYC).", "rev-vdW-DF2 search for a saddle and its ends in our DFT code, with the learned potential PET-MAD choosing the steps, 2 runs (89 atoms): 469 to 480 s each on 16 vCPUs (AMD EPYC).", "rev-vdW-DF2 relaxation of a slab in our DFT code (84 atoms): 35 s on 16 vCPUs (AMD EPYC).", "rev-vdW-DF2 single point on a slab in our DFT code, with a search for lower electronic states, 3 runs (84 to 89 atoms): 18 to 240 s each on 16 vCPUs (AMD EPYC).", "r²SCAN+rVV10 single point on a slab in our DFT code, with a search for lower electronic states, 2 runs (84 to 89 atoms): 126 to 159 s each on 16 vCPUs (AMD EPYC).", "optB88-vdW single point on a slab in our DFT code, with a search for lower electronic states, 2 runs (84 to 89 atoms): 29 to 107 s each on 16 vCPUs (AMD EPYC, Intel Xeon).", "RPBE single point on a slab in our DFT code, with a search for lower electronic states, 2 runs (84 to 89 atoms): 28 to 40 s each on 16 vCPUs (AMD EPYC).", "searches for saddles and their ends with a learned potential, and not DFT (89 atoms): 23 s on one shared H100.", "rev-vdW-DF2 force constants of an adsorbate by finite differences in our DFT code (89 atoms): 628 s on 16 vCPUs (Intel Xeon)."]}